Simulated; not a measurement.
{"formula": "KCaF3", "space_group": "Pnma", "property": "band gap", "method": {"name": "HSE06, without phonons or spin–orbit coupling, but for the values that name the coupling", "program": "dft"}, "notes": ["Coordinates of k are in the reciprocal axes of the conventional cell."], "caution": "The crystal's structure or ground state is in some doubt; see the notes after the results.", "structure": {"cell": {"a": 6.227, "b": 8.693, "c": 6.114}, "sites": [["K", "4c", 0.0423, 0.25, 0.489], ["Ca", "4a", 0, 0, 0], ["F", "4c", 0.4718, 0.25, 0.5835], ["F", "8d", 0.2098, 0.5445, 0.7083]], "relaxed_in": "r²SCAN", "starting_structure": "a calculated one from the Materials Project"}, "values": {"band_gap_eV": 8.97, "gap_type": "indirect, but nearly direct", "valence_top_at": "zone-boundary point k = (0.5, 0, 0.5)", "conduction_bottom_at": "Γ", "least_direct_gap_eV": 8.99, "least_direct_gap_at": "Γ", "band_gap_with_spin_orbit_eV": 8.97}, "measured": ["Measured: band gap 10.86 eV."], "ground_state": {"method": "r²SCAN", "program": "dft", "energy_above_hull_meV_per_atom": 1, "band_gap_eV": 7.66, "magnetic_order": "none"}, "notes_on_the_results": {"notes": ["Spin–orbit coupling doesn't change the gap in r²SCAN on this structure, and so is taken not to change HSE06's.", "The remaining notes are on the crystal's structure and ground state.", "The crystal's relaxation began in space group P2_1/m with 20 atoms in the primitive cell, and ended within 0.03 Å of the higher symmetry of space group Pnma.", "Learned potentials relaxed some other structures of this formula and put them higher, and DFT didn't calculate them, so one may still be lower."], "on_the_method": {"known_error": "In our tests on 19 halides to which it gave over 6 eV, HSE06 was 2 eV narrower than the measured gap on average."}}, "run_times": {"this_property": ["HSE06 single point with band energies (20 atoms, 3×3×3 k-mesh, bands at 8 k-points): 27 s on 16 vCPUs (AMD EPYC).", "r²SCAN+SOC single point with band energies (20 atoms, 36 k-points, with a search for the band edges over many further k-points): 26 s on 16 vCPUs (AMD EPYC).", "Together these used 14 vCPU-minutes.", "Of these, the runs added for a study of the band edges with spin–orbit coupling (methods run: r²SCAN+SOC) used 6.9 vCPU-minutes.", "A calculation may also rest on runs that weren't added for it."]}}